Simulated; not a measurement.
{"formula": "Mg3SnTe4", "space_group": "I-42m", "property": "electric field gradients and quadrupole couplings", "method": {"name": "r²SCAN+rVV10", "program": "dft", "known_error": "In our tests on 74 crystals, 83 quadrupole couplings of various elements lay typically 10% from the measured ones, and within 25% four times in five, though small ones can be far off."}, "notes": ["The gradients are for atoms at rest. Vzz is the tensor's principal value of largest size. A coupling is the size of eQVzz/h, for the isotope's tabulated quadrupole moment Q (Stone, IAEA, INDC(NDS)-0833, 2021). A site's number counts its element's sites in the structure's order.", "Spin–orbit coupling is left out, which can move the gradients at and beside Sn and Te. In our tests it moved some heavy elements' by next to nothing, and Bi's in Bi₂Se₃ by over half.", "The remaining notes are on the crystal's structure and ground state.", "Without spin–orbit coupling, a narrow gap in r²SCAN+rVV10 of a compound of Sb, Te, Hg or Tl can be too wide as well as too narrow."], "structure": {"cell": {"a": 6.629, "c": 13.143}, "sites": [["Mg", "2a", 0, 0, 0], ["Mg", "4d", 0, 0.5, 0.25], ["Sn", "2b", 0, 0, 0.5], ["Te", "8i", 0.2301, 0.2301, 0.1338]], "relaxed_in": "r²SCAN+rVV10", "starting_structure": "a calculated one from the Alexandria database"}, "values": {"sites": {"Mg1": {"Vzz_1e21_V_per_m2": -0.6, "asymmetry": 0.0, "Vzz_axis": "along c", "isotope": "25Mg", "quadrupole_coupling_size_MHz": 2.87, "highest_NQR_line_MHz": 0.861}, "Mg2": {"Vzz_1e21_V_per_m2": 0.37, "asymmetry": 0.0, "Vzz_axis": "along c", "isotope": "25Mg", "quadrupole_coupling_size_MHz": 1.77, "highest_NQR_line_MHz": 0.53}, "Sn": {"Vzz_1e21_V_per_m2": -0.179, "asymmetry": 0.0}, "Te": {"Vzz_1e21_V_per_m2": 6.11, "asymmetry": 0.48}}}, "ground_state": {"method": "r²SCAN+rVV10", "program": "dft", "energy_above_hull_meV_per_atom": 121, "magnetic_order": "none"}, "run_times": {"this_property": ["r²SCAN+rVV10 single point with electric field gradients (8 atoms, 147 k-points): 20 s on 4 vCPUs (AMD EPYC)."]}}